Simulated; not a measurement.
{"formula": "PtAu", "space_group": "P-3m1", "property": "relaxed structure and formation energy", "method": {"name": "r²SCAN", "program": "dft", "known_error": "On alloys and other crystals with few anions or none in our tests, it missed measured formation enthalpies by 0.05 eV per atom and volumes by 1.5% on average."}, "notes": ["A learned potential took the relaxation's first steps, and DFT finished it. No distortion of lower symmetry was looked for, except any that an order of spins or orbitals brings, so the crystal may be unstable against one.", "The values with spin–orbit coupling rest on a further run, with no atom moved. All the others leave it out.", "The hull is built from a list of measured and predicted phases of these elements, in the same method. Most of those were relaxed by a learned potential and then loosely by DFT, which in a few left the potential's cell as it was.", "In our tests the cohesive energies of 22 transition metals missed by 0.4 eV per atom on average, and a compound carries its elements' errors in proportion.", "The states at the Fermi level are averaged over about 0.1 eV.", "The formation energy is relative to fcc Pt and fcc Au."], "values": {"formation_energy_eV_per_atom": 0.053, "energy_above_hull_meV_per_atom": 53, "cohesive_energy_eV_per_atom": 4.5, "band_gap_eV": 0.0, "states_at_fermi_level_per_eV_per_atom": 0.79, "unenhanced_sommerfeld_coefficient_mJ_per_K2_per_mol_of_atoms": 1.86, "density_g_per_cm3": 19.85, "volume_Å3_per_atom": 16.4, "magnetic_order": "none", "formation_energy_with_spin_orbit_eV_per_atom": 0.044, "band_gap_with_spin_orbit_eV": 0.0, "states_at_fermi_level_with_spin_orbit_per_eV_per_atom": 0.66, "dimensions_of_bonding": 3, "is_polar": false, "nearest_neighbours_Å": {"Au–Au": 2.8, "Pt–Pt": 2.8}, "neighbours": {"Pt": "9 Pt (6 at 2.80 and 3 at 2.85 Å) and 3 Au at 2.90 Å [anticuboctahedron]", "Au": "9 Au (6 at 2.80 and 3 at 2.97 Å) and 3 Pt at 2.90 Å [anticuboctahedron]"}, "lowest_mixture_of_other_formulas": [{"formula": "Au", "share_of_atoms": 0.5}, {"formula": "Pt", "share_of_atoms": 0.5}], "energy_above_that_mixture_meV_per_atom": 53}, "measured": ["Measured on Au0.5Pt0.5 (alloy): band gap 0 eV (metallic, no gap)."], "structure": {"cell": {"a": 2.799, "c": 9.665}, "sites": [["Pt", "2d", "1/3", "2/3", 0.1214], ["Au", "2d", "1/3", "2/3", 0.6289]], "relaxed_in": "r²SCAN", "before_relaxation": {"source": "a calculated one from the Alexandria database", "space_group": "P-3m1", "cell": {"a": 2.826, "c": 9.755}, "sites": [["Pt", "2d", "1/3", "2/3", 0.121], ["Au", "2d", "1/3", "2/3", 0.629]]}}, "notes_on_the_results": {"notes": ["Another structure of this formula, one from the Materials Project in space group R-3m, lies 29 meV per atom below the crystal. That structure has a formation energy of 0.024 eV per atom and 16.3 Å³ per atom, and is listed with 2 atoms in its primitive cell. On its own mesh of k-points, that structure's gap is zero in r²SCAN.", "No lower state came from starting with parallel or opposed spins."]}, "run_times": {"relaxation_and_ground_state": ["The learned potential PET-MAD, first guess at the structure, which DFT may not use (4 atoms): 12 s on 4 vCPUs (AMD EPYC).", "r²SCAN single point, 10 runs: from 5 s (4 atoms, 676 k-points, light settings) to 56 s (8 atoms, 338 k-points, spin-polarised, light settings) on 4 vCPUs (Intel Xeon), summing to 4.2 min.", "r²SCAN single point, 2 runs (8 atoms, spin-polarised, light settings): 19 s (392 k-points) and 22 s (384 k-points) on 16 vCPUs (AMD EPYC).", "r²SCAN relaxation, 2 runs (4 atoms, 676 k-points, spin-polarised, 6 steps): 82 s to 2.5 min each on 4 vCPUs (Intel Xeon).", "r²SCAN relaxation (4 atoms, 3,888 k-points, 6 steps): 39 s on 16 vCPUs (AMD EPYC).", "r²SCAN single point with band energies (4 atoms, 784 k-points, bands at 387 k-points): 18 s on 4 vCPUs (Intel Xeon).", "r²SCAN single point with density of states (4 atoms, 2,178 k-points): 28 s on 4 vCPUs (Intel Xeon).", "r²SCAN+SOC single point with density of states (4 atoms, 2,178 k-points): 45 s on 16 vCPUs (AMD EPYC).", "Together these used 69 vCPU-minutes."]}}